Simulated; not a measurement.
{"formula": "C18H16", "space_group": "P2_1/c", "property": "effective masses", "method": {"name": "r²SCAN+rVV10 without spin–orbit coupling or phonons, as the bare bands' conductivity masses, averaged over each edge's carriers at 300 K", "program": "The DFT code and BoltzTraP2 26.3.1"}, "notes": ["A carrier's mass is the harmonic mean over directions.", "The distance to the next band is the least at one k-point, among the states within 0.1 eV of the edge.", "Values are capped at 50 mₑ. A heavier mass is only rough, and the interpolation's noise can make it far too light.", "Coordinates of k are in the reciprocal axes of the conventional cell.", "The remaining notes are on the crystal's structure and ground state.", "In a crystal of molecules, the gap in r²SCAN+rVV10 was typically 35 to 45% narrower than by G₀W₀ in our tests."], "caution": "Some of these results are doubtful; see the notes after them.", "values": {"electron_mass_mₑ": 2.1, "electron_masses_by_direction_mₑ": {"along b": 1.4, "at 4° from the normal to the bc plane": 1.6, "at 4° from c": 12}, "electron_density_of_states_mass_mₑ": 2.9, "effective_density_of_conduction_states_at_300_K_per_cm3": 1.2e+20, "conduction_bottom_at": "Γ", "distance_to_the_next_conduction_band_eV": 0.0, "hole_mass_mₑ": 5.0, "hole_masses_by_direction_mₑ": {"along b": 1.7, "at 2° from a": "over 50", "at 2° from the normal to the ab plane": "over 50"}, "hole_density_of_states_mass_mₑ": 10, "effective_density_of_valence_states_at_300_K_per_cm3": 8.5e+20, "valence_top_at": "zone-boundary point k = (0, 0.5, 0)", "distance_to_the_next_valence_band_eV": 0.0}, "structure": {"cell": {"a": 7.382, "b": 4.788, "c": 16.6, "beta": 95.44}, "sites": [["C", "4e", 0.0454, 0.2172, 0.0854], ["C", "4e", 0.0445, 0.5817, 0.9761], ["C", "4e", 0.107, 0.1295, 0.8208], ["C", "4e", 0.1116, 0.5791, 0.3792], ["C", "4e", 0.2493, 0.5944, 0.9756], ["C", "4e", 0.2701, 0.2309, 0.7967], ["C", "4e", 0.2776, 0.6851, 0.4135], ["C", "4e", 0.436, 0.1249, 0.8306], ["C", "4e", 0.4404, 0.5844, 0.3891], ["H", "4e", -0.0214, 0.2154, 0.7945], ["H", "4e", 0.1356, 0.1744, 0.6318], ["H", "4e", 0.1308, 0.064, 0.0574], ["H", "4e", 0.2689, 0.103, 0.2524], ["H", "4e", 0.3059, 0.1074, 0.4591], ["H", "4e", 0.3182, 0.6475, 0.0353], ["H", "4e", 0.4307, 0.1666, 0.0843], ["H", "4e", 0.4386, 0.7099, 0.6884]], "relaxed_in": "r²SCAN+rVV10", "starting_structure": "a measured one from the Crystallography Open Database"}, "ground_state": {"method": "r²SCAN+rVV10", "program": "dft", "energy_above_hull_meV_per_atom": 141, "magnetic_order": "none"}, "notes_on_the_results": {"notes": ["Holes, whose edge lies at the zone-boundary point k = (0, 0.5, 0): 1.70 mₑ along b, 63 at 2° from a and 410 at 2° from the normal to the ab plane, with a harmonic mean of 4.95. Their density-of-states mass, with all bands and valleys, is 10.5 mₑ. Two bands meet at the edge, to within 5 meV.", "The remaining notes are on the crystal's structure and ground state.", "Its volume ends 7% smaller than in the measured structure from which it began. The calculation leaves out thermal and zero-point expansion."], "on_the_method": {"known_error": "We have no test on crystals of molecules or on bands as narrow as its holes', whose masses depend strongly on the functional, and whose real carriers often hop as small polarons."}}, "run_times": {"this_property": ["r²SCAN+rVV10 single point with band energies, 6 runs (68 atoms, 18 k-points): from 4 s (bands at 1 k-point) to 28 s (bands at 320 k-points) on 16 vCPUs (AMD EPYC), summing to 1.9 min.", "BoltzTraP2, band interpolation and Boltzmann transport (68 atoms, 6 bands, 425 irreducible k-points): 5 s on 4 vCPUs (AMD EPYC).", "Together these used 32 vCPU-minutes."]}}